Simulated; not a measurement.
{"step": "CH3C(O)CHCCH2* → CH3CCHCCH2* + O*", "face": "Al₃Sc(111)", "about": "Part of a network of reactions for the thermal atomic layer deposition of Al3Sc on itself. The slab was cut from the crystal at rev-vdW-DF2's lattice (a = 4.094 Å), and is 7.3 Å thick, with its lowest 50% of atoms held and Al and Sc outermost. In rev-vdW-DF2 it had the lowest surface energy of 9 endings of 5 low-index faces that aren't polar, each in its smallest cell, at chemical potentials midway between those of the film's equilibria with its two neighbouring solids. In rev-vdW-DF2's tests of this slab with Cl, CO and an adatom, a finer k-mesh than the energies' moved an energy of adsorption by up to 0.03 eV (2.3%), a wider cell (where the site was the same) by 0.04 eV (2.8%), and more held layers by 0.11 eV (7.6%), where the percentages are of those energies' mean size.", "method": "Plane-wave PAW DFT in our DFT code. rev-vdW-DF2 made the structures and vibrations, from starts that learned potentials proposed, and r²SCAN+rVV10, optB88-vdW and RPBE are single points on those structures. optB88-vdW is close kin to rev-vdW-DF2, so their agreement shows little, and RPBE has no dispersion, so it binds large fragments too weakly. A star marks what is adsorbed. Each fragment is alone in its cell on a clean face, where a film that grows is crowded and rough. Energies are electronic, with no zero-point energy unless they say so. The slab is Al48Sc16, with its lowest 32 atoms held, in a cell of 1.16 nm² by 25 Å, with a dipole correction. Its k-mesh is 2×2 shifted for structures and 3×3 shifted for energies, which are extrapolated from a Gaussian smearing of 0.2 eV. Each energy had a search for lower electronic states. rev-vdW-DF2's also tested for a magnet, and the other methods have spin only where it found one. Wavenumbers are with the slab held still, so by the reduced mass the stretch of a bond to one of its atoms is too low, by up to about half where that atom is much the lighter. Reactants and products are each at their lowest found, and apart, from runs that aren't among those timed here. Free molecules and solids were relaxed in rev-vdW-DF2 too, in cells and meshes of their own, and each method has one cutoff for them and the slab. Atoms count as bonded within 1.22 times the sum of their covalent radii plus 0.1 Å, and hollows of different stacking aren't told apart.", "search": "The learned potential PET-MAD began 18 scans and 40 guesses with the bonds half made, and refined the lowest, which it also tried at 24 other places. Another learned potential climbed from 32 copies of the lowest tops. DFT tried 4 of the lowest paths, and a lower one may exist. Moves between sites and conformers are taken to be faster than the step. One calculator jumped between all these structures, which is the likely cause of any warning on its trajectory's energy.", "known_errors": ["Against 15 barriers of small molecules on Ru, Rh, Ir and NiAl, derived from measurements (three are those of functionals that match molecular beams, one of them RPBE), the mean absolute error was 0.41 eV (46% of the mean size) in rev-vdW-DF2, 0.50 (55%) in r²SCAN+rVV10, 0.35 (39%) in optB88-vdW and 0.16 (18%) in RPBE. On average rev-vdW-DF2 put the 7 from the gas 0.56 eV (77%) too low, the 5 splittings on the surface 0.29 eV (31%) too low and the 3 recombinations 0.28 eV (22%) too high. In rev-vdW-DF2, 29 differences between them of over 0.2 eV (0.87 on average) were 58% off, and 86% had the right sign. So rev-vdW-DF2 missed our pass mark (0.2 eV and 25%, with differences under 50% off and 85% right in sign). RPBE met it. Trends between faces are barely tested. No measured case had a halogen, a precursor or a large ligand, or was on Mo or a silicide.", "A random 162 steps were searched again on PET-MAD alone, about three times as hard and from another seed. In rev-vdW-DF2 its top was over 0.1 eV lower (about 14% of a typical barrier) in 24, and that much higher in 11. Only 10 of the lower ones were converged saddles that lead to the products, and those were at most 0.5 eV lower.", "As a test of the program alone, VASP made r²SCAN+rVV10 single points on the same structures for 1099 steps of smaller fragments without spin. Its barriers differed from our DFT code's by a mean 0.004 eV (0.6% of their mean size), and by at most 0.03."], "outcome": "The top is a saddle that was converged on DFT's forces, with a negative curvature along its mode. DFT relaxations from its two sides gave the structures before and after it. Those could stop at 0.05 eV/Å, so either may be a shelf and no true minimum.", "top_above_the_reactants_eV": {"rev-vdW-DF2": 0.62, "r²SCAN+rVV10": 0.65, "optB88-vdW": 0.56, "RPBE": 0.74, "range": "0.18 eV, 28% of their mean size (0.09 eV without RPBE)"}, "top_above_the_free_molecule_eV": {"rev-vdW-DF2": -2.63, "r²SCAN+rVV10": -2.81, "optB88-vdW": -2.73, "RPBE": -1.03, "range": "1.78 eV, 77% of their mean size (0.18 eV without RPBE)", "signs": "agree"}, "reaction_energy_eV": {"rev-vdW-DF2": -1.45, "r²SCAN+rVV10": -1.53, "optB88-vdW": -1.53, "RPBE": -1.24, "range": "0.29 eV, 20% of their mean size (0.08 eV without RPBE)", "signs": "agree"}, "rates": {"about": "By transition-state theory, at kT/h over the highest in free energy of the top and the two sides, with no tunnelling, diffusion or count of equivalent paths. Where two fragments meet, a constant is per site, and is to be multiplied by both coverages. The adsorbate's atoms vibrate harmonically on a rigid slab, with imaginary modes and those under 50 cm⁻¹ raised to that, which understates the entropy of what is loosely bound.", "°C": [200, 300, 400], "forward": {"rev-vdW-DF2_zero_point_change_to_the_top_eV": -0.02, "rev-vdW-DF2_prefactor_over_the_top_at_300_°C_per_s": "1.2e+12", "log10_rate_constant_per_s": {"rev-vdW-DF2": [5.7, 6.8, 7.6], "r²SCAN+rVV10": [5.3, 6.5, 7.3], "optB88-vdW": [6.2, 7.3, 8.0], "RPBE": [4.4, 5.7, 6.7], "range": [1.8, 1.6, 1.3], "range_without_RPBE": [0.9, 0.8, 0.7]}}, "backward": {"rev-vdW-DF2_zero_point_change_to_the_top_eV": 0.01, "rev-vdW-DF2_prefactor_over_the_top_at_300_°C_per_s": "4.9e+12", "log10_rate_constant_per_s": {"rev-vdW-DF2": [-9.5, -5.6, -2.9], "r²SCAN+rVV10": [-10.7, -6.6, -3.7], "optB88-vdW": [-9.7, -5.8, -3.1], "RPBE": [-8.5, -4.8, -2.2], "range": [2.2, 1.8, 1.5], "range_without_RPBE": [1.2, 1.0, 0.8]}}, "from_the_gas": {"about": "Of an ideal gas that is trapped at every collision, and then either leaves or takes this step, on 15 sites a nm².", "collisions_per_site_and_s_at_10_Pa": [8900.0, 8100.0, 7500.0], "log10_chance_per_collision": {"rev-vdW-DF2": [0.0, 0.0, 0.0], "r²SCAN+rVV10": [0.0, 0.0, 0.0], "optB88-vdW": [0.0, 0.0, 0.0], "RPBE": [0.0, 0.0, -0.2], "range": [0.0, 0.0, 0.2], "range_without_RPBE": [0.0, 0.0, 0.0]}}}, "in_rev-vdW-DF2": {"apart": {"CH3C(O)CHCCH2*": "C to 1 Al and 1 Sc; C to 2 Al and 1 Sc; O to 1 Al and 1 Sc", "CH3CCHCCH2*": "C to 1 Sc (×2); C to 1 Al and 1 Sc; C to 1 Al; C to 2 Al and 1 Sc; H to 1 Sc", "O*": "O to 2 Al and 1 Sc"}, "along_the_path": {"before": {"eV_against_the_top_on_the_structures_mesh": -0.22, "parting_C7–O12_Å": 1.5, "bonded": "C to 1 Al; C to 1 Al and 1 Sc (×2); C to 1 Sc; O to 1 Al and 1 Sc"}, "top": {"eV_against_the_top_on_the_structures_mesh": 0.0, "parting_C7–O12_Å": 1.85, "bonded": "C to 1 Al; C to 1 Al and 1 Sc (×2); C to 1 Sc; O to 1 Al and 1 Sc"}, "after": {"eV_against_the_top_on_the_structures_mesh": -1.72, "parting_C7–O12_Å": 2.89, "bonded": "C to 1 Al; C to 2 Al and 1 Sc; C to 1 Sc; C to 1 Al and 1 Sc; O to 2 Al and 1 Sc"}}, "at_the_top": {"bonds_to_the_slab_Å": {"C1–Al(s)": [2.11], "C4–Al(s)": [2.05], "C4–Sc(s)": [2.56], "C5–Sc(s)": [2.48], "C7–Al(s)": [2.11], "C7–Sc(s)": [2.46], "O12–Al(s)": [1.81], "O12–Sc(s)": [2.03]}, "own_bonds_Å": {"C1–C4": 1.46, "C4–C5": 1.39, "C5–C7": 1.45, "C7–C8": 1.51}, "bader_charge_e": -3.09, "bader_charges_e": {"C1": -0.53, "C4": -0.75, "C5": -0.12, "C7": -0.48, "C8": 0.04, "O12": -1.3}, "work_function_eV": {"clean": 4.43, "with_it": 4.11}, "d_band_centre_of_the_bonded_atoms_when_clean_eV": 1.95, "largest_move_of_a_slab_atom_Å": 0.2, "wavenumbers_cm-1": "407i 122 137 201 210 248 266 326 352 367 416 440 515 530 534 595 830 894 927 970 1003 1051 1108 1180 1259 1342 1386 1409 1417 1422 2909 2935 2938 2978 2981 2999", "structure_Å": "C1 0.00 0.00 1.99; H2 0.58 0.43 2.82; H3 -0.15 -1.08 2.13; C4 -1.17 0.77 1.56; C5 -1.51 1.95 2.20; H6 -0.97 2.23 3.13; C7 -2.50 2.90 1.73; C8 -3.21 3.65 2.83; H9 -2.49 3.98 3.60; H10 -3.76 4.53 2.46; H11 -3.93 2.97 3.30; O12 -1.39 4.26 1.14; Al(s) 0.89 0.20 0.09; Sc(s) -0.78 2.73 -0.03; Al(s) -2.22 0.02 -0.03; Al(s) -3.73 2.58 0.04; Al(s) -2.22 5.34 -0.05"}}, "notes": ["No barrier was sought between the gas and its adsorbed state."], "run_times": ["a search for a fragment's poses with the learned potential PET-MAD (76 atoms): 531 s on 16 vCPUs (AMD EPYC).", "a search for a step's saddles with the learned potential PET-MAD (76 atoms): 710 s on 16 vCPUs (AMD EPYC).", "rev-vdW-DF2 search for a saddle and its ends in our DFT code, with the learned potential PET-MAD choosing the steps, 2 runs (76 atoms): 311 to 627 s each on 16 vCPUs (Intel Xeon).", "rev-vdW-DF2 relaxation of a slab in our DFT code (64 atoms): 17 s on 16 vCPUs (AMD EPYC).", "rev-vdW-DF2 single point on a slab in our DFT code, with a search for lower electronic states, 3 runs (64 to 76 atoms): 14 to 131 s each on 16 vCPUs (AMD EPYC).", "r²SCAN+rVV10 single point on a slab in our DFT code, with a search for lower electronic states, 2 runs (64 to 76 atoms): 59 to 106 s each on 16 vCPUs (AMD EPYC, Intel Xeon).", "optB88-vdW single point on a slab in our DFT code, with a search for lower electronic states, 2 runs (64 to 76 atoms): 23 to 28 s each on 16 vCPUs (AMD EPYC).", "RPBE single point on a slab in our DFT code, with a search for lower electronic states, 2 runs (64 to 76 atoms): 12 to 30 s each on 16 vCPUs (AMD EPYC).", "searches for saddles and their ends with a learned potential, and not DFT (76 atoms): 6 s on one shared H100.", "rev-vdW-DF2 force constants of an adsorbate by finite differences in our DFT code, 2 runs (76 atoms): 280 to 320 s each on 16 vCPUs (AMD EPYC)."]}